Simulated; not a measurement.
{"formula": "CaAl2Sn2", "space_group": "P-3m1", "property": "plasma frequency and Fermi velocity", "method": {"name": "r²SCAN", "program": "The DFT code and BoltzTraP2 26.3.1", "known_error": "In our tests on 28 metals, its plasma frequencies missed the measured ones by 13% in the median and were mostly too high, most of all in the magnets Fe and FeSn, at 1.7 and 2.6 times the measured."}, "notes": ["BoltzTraP2 interpolated the bands from 415 irreducible k-points. The sums over the Fermi surface are at 300 K, without spin–orbit coupling. The plasma frequency is Drude's, unscreened. All electrons are taken to have one mean free path λ, which isn't calculated. Correlations that make electrons heavier are left out."], "values": {"plasma_frequency_eV": 2.0, "rms_fermi_velocity_1e5_m_per_s": 5.26, "resistivity_times_mean_free_path_1e-16_ohm_m2": 67.5, "lowest_plasma_frequency_eV": 1.49, "highest_plasma_frequency_eV": 2.22, "resistivity_times_mean_free_path_along_best_axis_1e-16_ohm_m2": 57.3, "resistivity_times_mean_free_path_along_worst_axis_1e-16_ohm_m2": 105}, "structure": {"cell": {"a": 4.477, "c": 7.574}, "sites": [["Ca", "1a", 0, 0, 0], ["Al", "2d", "1/3", "2/3", 0.3729], ["Sn", "2d", "1/3", "2/3", 0.7453]], "relaxed_in": "r²SCAN", "starting_structure": "a calculated one from the Alexandria database"}, "ground_state": {"method": "r²SCAN", "program": "dft", "energy_above_hull_meV_per_atom": 49, "magnetic_order": "none"}, "notes_on_the_results": {"notes": ["The plasma frequency is 2.22 eV in the ab plane and 1.49 along c, with a root mean square of 2.00. On their own k-mesh, these sums have 0.15 states per eV and atom at the Fermi level.", "The resistivity times λ is 57.3 × 10⁻¹⁶ Ω m² in the ab plane and 105 along c, with a harmonic mean of 67.5."]}, "run_times": {"this_property": ["r²SCAN single point with band energies, 2 runs (5 atoms, 450 k-points): 10 s (bands at 76 k-points) and 16 s (bands at 202 k-points) on 4 vCPUs (AMD EPYC).", "r²SCAN single point with band energies, 3 runs (5 atoms, 450 k-points): from 8 s (bands at 320 k-points) to 20 s (bands at 415 k-points) on 16 vCPUs (AMD EPYC), summing to 37 s.", "BoltzTraP2, band interpolation and Boltzmann transport, 3 runs (5 atoms, 4 bands): from 5 s (76 irreducible k-points) to 7 s (415 irreducible k-points) on 4 vCPUs (AMD EPYC), summing to 18 s.", "Together these used 13 vCPU-minutes."]}}